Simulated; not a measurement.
{"formula": "Pt9Ga2Sn", "space_group": "P4/mmm", "property": "electric field gradients and quadrupole couplings", "method": {"name": "r²SCAN", "program": "dft", "known_error": "These runs use's own PAW data, which differ from the ground state's."}, "notes": ["The gradients are for atoms at rest. Vzz is the tensor's principal value of largest size. A coupling is the size of eQVzz/h, for the isotope's tabulated quadrupole moment Q (Stone, IAEA, INDC(NDS)-0833, 2021). A site's number counts its element's sites in the structure's order.", "Spin–orbit coupling is left out, which can move the gradients at and beside Pt and Sn. In our tests it moved some heavy elements' by next to nothing, and Bi's in Bi₂Se₃ by over half."], "caution": "Some of these results are doubtful; see the notes after them.", "structure": {"cell": {"a": 3.948, "c": 11.841}, "sites": [["Pt", "1a", 0, 0, 0], ["Pt", "2e", 0, 0.5, 0.5], ["Pt", "2g", 0, 0, 0.337], ["Pt", "4i", 0, 0.5, 0.1748], ["Ga", "2h", 0.5, 0.5, 0.3384], ["Sn", "1c", 0.5, 0.5, 0]], "relaxed_in": "r²SCAN", "starting_structure": "a calculated one from the Alexandria database"}, "values": {"sites": {"Pt1": {"Vzz_1e21_V_per_m2": -16.1, "asymmetry": 0.0, "Vzz_axis": "along c"}, "Pt2": {"Vzz_1e21_V_per_m2": -12.8, "asymmetry": 0.07, "Vzz_axis": "at right angles to c"}, "Pt3": {"Vzz_1e21_V_per_m2": -12.6, "asymmetry": 0.0, "Vzz_axis": "along c"}, "Pt4": {"Vzz_1e21_V_per_m2": -14.2, "asymmetry": 0.07, "Vzz_axis": "at right angles to c"}, "Ga": {"Vzz_1e21_V_per_m2": -0.48, "asymmetry": 0.0, "isotope": "69Ga", "quadrupole_coupling_size_MHz": 1.99, "highest_NQR_line_MHz": 0.995}, "Sn": {"Vzz_1e21_V_per_m2": 2.78, "asymmetry": 0.0}}}, "ground_state": {"method": "r²SCAN", "program": "dft", "energy_above_hull_meV_per_atom": 8, "magnetic_order": "none"}, "notes_on_the_results": {"notes": ["By Löwdin's projections in the DFT code, Pt1's d orbitals hold 9.06 electrons, and dxy + dx²−y² − (dxz + dyz)/2 − dz² is +0.02, with z along the axis of Vzz; Pt2's d orbitals hold 8.94 electrons, and dxy + dx²−y² − (dxz + dyz)/2 − dz² is +0.07, with z along the axis of Vzz; Pt4's d orbitals hold 9.00 electrons, and dxy + dx²−y² − (dxz + dyz)/2 − dz² is +0.05, with z along the axis of Vzz. These counts move charge from anions to cations, so they compare only between sites with like neighbours, and to about 0.03 electron. A positive imbalance makes Vzz more positive, but uneven p orbitals, which aren't counted, often outweigh it.", "The gradient at Pt1, Pt2, Pt3 and Pt4 is what is left of large parts that cancel.", "At Ga and Sn, a coarser mesh of k-points may change the gradient by up to a quarter, or by 0.04 × 10²¹ V/m² where it is small.", "We haven't compared a gradient at Pt1, Pt2, Pt3 and Pt4 with measurement, so the known error doesn't cover it."]}, "run_times": {"this_property": ["r²SCAN single point with electric field gradients (12 atoms, 1,014 k-points): 81 s on 4 vCPUs (Intel Xeon).", "r²SCAN single point with electric field gradients on a coarser k-mesh as a check (12 atoms, 486 k-points): 42 s on 4 vCPUs (Intel Xeon).", "r²SCAN single point (12 atoms, 486 k-points): 36 s on 4 vCPUs (Intel Xeon).", "Together these used 11 vCPU-minutes."]}}